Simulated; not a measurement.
{"formula": "BiSiF7", "space_group": "P2_1", "property": "relaxed structure and formation energy", "method": {"name": "r²SCAN", "program": "dft", "known_error": "On oxides and halides in our tests, it missed measured formation enthalpies by 0.07 eV per atom and volumes by 1% on average. Its competing phases and elements may have used any of our builds. Put on one zero, their energies agreed within 0.13 meV per atom in nine of ten, but about one magnetic run in fifty ended in another state."}, "notes": ["A learned potential took the relaxation's first steps, and DFT finished it. No distortion of lower symmetry was looked for, except any that an order of spins or orbitals brings, so the crystal may be unstable against one.", "The values with spin–orbit coupling rest on a further run, with no atom moved. All the others leave it out. In our tests on four compounds of Pb, formation energies lay 0.12 eV per atom below measured enthalpies on average without the coupling, and 0.03 below with it.", "The hull is built from a list of measured and predicted phases of these elements, in the same method. Most of those were relaxed by a learned potential and then loosely by DFT, which in a few left the potential's cell as it was.", "Without spin–orbit coupling, which lowers free atoms of Tl, Pb, Bi and Po, the cohesive energy is too high.", "A label such as F1 counts that element's sites, in the structure's order.", "The formation energy is relative to rhombohedral Bi, diamond Si and F₂ molecules.", "Our list of phases has no other structure of this formula, so none was compared.", "Without spin–orbit coupling, the gap in r²SCAN of a compound of Pb, Bi or Po can be far wider than the real one, as it is in PbTe and Bi₂Te₃.", "With spin–orbit coupling a gap in r²SCAN is usually too narrow, so it needn't be nearer the real one than the gap without."], "structure": {"cell": {"a": 5.915, "b": 5.185, "c": 7.864, "beta": 100.4}, "sites": [["Bi", "2a", 0.1689, 0, 0.1841], ["Si", "2a", 0.2996, 0.0233, 0.7174], ["F", "2a", 0.0681, 0.8357, 0.7176], ["F", "2a", 0.1031, 0.6301, 0.0387], ["F", "2a", 0.127, 0.2921, 0.7105], ["F", "2a", 0.2535, 0.0156, 0.5013], ["F", "2a", 0.3488, 0.0452, 0.9386], ["F", "2a", 0.4739, 0.7227, 0.2852], ["F", "2a", 0.4752, 0.7674, 0.732]], "relaxed_in": "r²SCAN", "before_relaxation": {"source": "a guess, made by putting other elements into another crystal's structure, and relaxing or resizing it with learned potentials", "space_group": "P2_1", "cell": {"a": 5.959, "b": 5.185, "c": 7.855, "beta": 100.81}, "sites": [["Bi", "2a", 0.1667, 0, 0.1832], ["Si", "2a", 0.3014, 0.0245, 0.7171], ["F", "2a", 0.0801, 0.8232, 0.715], ["F", "2a", 0.1084, 0.6214, 0.0422], ["F", "2a", 0.1179, 0.2825, 0.7042], ["F", "2a", 0.2612, 0.0138, 0.5005], ["F", "2a", 0.3449, 0.0488, 0.9384], ["F", "2a", 0.4821, 0.7367, 0.2828], ["F", "2a", 0.4879, 0.7786, 0.7361]]}}, "values": {"formation_energy_eV_per_atom": -3.05, "energy_above_hull_meV_per_atom": 0, "cohesive_energy_eV_per_atom": 4.51, "band_gap_eV": 6.17, "gap_is_direct": false, "least_direct_gap_eV": 6.56, "density_g_per_cm3": 5.18, "volume_Å3_per_atom": 13.18, "magnetic_order": "none", "formation_energy_with_spin_orbit_eV_per_atom": -2.978, "band_gap_with_spin_orbit_eV": 5.03, "least_direct_gap_with_spin_orbit_eV": 5.06, "dimensions_of_bonding": 3, "is_polar": true, "nearest_neighbours_Å": {"Si–F": 1.67, "Bi–F": 2.23}, "neighbours": {"Bi": "8 F at 2.23 to 2.51 Å", "Si": "6 F at 1.67 to 1.72 Å [SiF₆ octahedron]", "F1, F3, F4, F5, F6 and F7": "1 Si at 1.67 to 1.72 Å and 1 Bi at 2.33 to 2.51 Å (Si–F–Bi 143 to 178°)", "F2": "2 Bi at 2.23 and 2.26 Å (134° apart)"}, "shortest_distances_of_other_pairs_Å": {"Bi–Si": 3.89}, "lowest_mixture_of_other_formulas": [{"formula": "SiF4", "space_group": "I-43m", "share_of_atoms": 0.556, "formation_energy_eV_per_atom": -3.381, "structure_is_from": "the Materials Project"}, {"formula": "BiF3", "space_group": "Pnma", "share_of_atoms": 0.444, "formation_energy_eV_per_atom": -2.612, "structure_is_from": "the Materials Project"}], "energy_above_that_mixture_meV_per_atom": -11}, "notes_on_the_results": {"notes": ["Through its 8 F, Bi shares corners with 2 Bi and 6 Si. Through its 6 F, Si shares corners with 6 Bi.", "No moments survive from a start with parallel spins.", "The band gap is indirect, from a point near k = (0.13, 0, −0.09) to the zone-boundary point k = (0, 0.5, 0.5). The least direct gap lies at a point near k = (0, 0.44, 0.42). Here k is in the reciprocal axes of the conventional cell."]}, "run_times": {"relaxation_and_ground_state": ["The learned potential PET-MAD, first guess at the structure, which DFT may not use (18 atoms): 13 s on 4 vCPUs (Intel Xeon).", "r²SCAN single point, 2 runs (18 atoms): 12 s (36 k-points) and 31 s (48 k-points, spin-polarised) on 4 vCPUs (AMD EPYC).", "r²SCAN single point (18 atoms, 160 k-points): 12 s on 16 vCPUs (AMD EPYC).", "r²SCAN relaxation (18 atoms, 48 k-points, 8 steps): 13 s on 16 vCPUs (AMD EPYC).", "r²SCAN single point with band energies (18 atoms, 48 k-points, bands at 95 k-points): 14 s on 16 vCPUs (AMD EPYC).", "r²SCAN single point with band energies, 2 runs (18 atoms, 48 k-points): 17 s (bands at 8 k-points) and 29 s (bands at 31 k-points) on 4 vCPUs (AMD EPYC).", "r²SCAN+SOC single point with band energies, 2 runs (18 atoms, 36 k-points): 22 s (with a search for the band edges over many further k-points) and 24 s (bands at 16 k-points) on 16 vCPUs (AMD EPYC).", "Together these used 29 vCPU-minutes."]}}